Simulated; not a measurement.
{"formula": "K4Na2Si6O15", "space_group": "C2/c", "property": "point defect", "of": {"defect": "F on O's site", "site": ["O", "8f", 0.1441, 0.1144, 0.6194]}, "method": {"name": "r²SCAN supercell at one k-point, searched from several starting structures in PBEsol, corrected for its size, and set against HSE06's band edges", "program": "VASP 6.6.1, with our DFT code for the band edges and the permittivity, and pydefect 0.10.1 for the correction"}, "notes": ["The remaining notes are on the crystal's structure and ground state.", "The gap in r²SCAN is typically 20 to 30% too narrow, by our tests."], "caution": "Some of these results are doubtful; see the notes after them.", "values": {"host_band_gap_eV": 5.99, "stable_charges": [1, -1], "transition_levels": [{"charges": "+1/-1", "above_valence_band_eV": 4.99, "below_conduction_band_eV": 1.0}], "formation_energy_with_fermi_level_at_valence_band_top_eV": {"+1": -3.34, "0": 1.97, "-1": 6.64}, "formation_energy_with_fermi_level_in_mid_gap_eV": -0.35, "growth_for_these_energies": {"favours_the_defect": "most", "chemical_potentials_from_elements_at_0_K_eV": {"F": -4.98, "O": -4.57}, "in_equilibrium_with": ["elemental Si", "solid KNaSi₂O₅ from the Materials Project", "solid K₂Si₂O₅ (structure by analogy)", "solid NaF from the Materials Project", "solid K₂Si₄O₉ from the Materials Project"]}, "capture_of_a_carrier": {"charge_before": -1, "captures": "hole", "zero_phonon_line_eV": 4.67, "relaxation_energy_eV": 1.96, "mean_phonon_energy_meV": 64, "huang_rhys_factor": 30.8, "classical_barrier_to_nonradiative_capture_eV": 0.94, "emission_peak_if_radiative_eV": 2.72, "emission_width_at_300_K_eV": 0.9}}, "structure": {"cell": {"a": 19.759, "b": 7.329, "c": 12.685, "beta": 117.91}, "sites": [["K", "8f", 0.0634, 0.1257, 0.1686], ["K", "8f", 0.2479, 0.3167, 0.1634], ["Na", "8f", 0.0813, 0.4121, 0.5904], ["Si", "8f", 0.0665, 0.2463, 0.887], ["Si", "8f", 0.1507, 0.1076, 0.5007], ["Si", "8f", 0.1746, 0.4531, 0.3856], ["O", "4e", 0, 0.7249, 0.25], ["O", "8f", 0.0422, 0.3157, 0.9815], ["O", "8f", 0.0867, 0.0254, 0.8961], ["O", "8f", 0.1321, 0.3089, 0.435], ["O", "8f", 0.1441, 0.1144, 0.6194], ["O", "8f", 0.1457, 0.3434, 0.9021], ["O", "8f", 0.1596, 0.4164, 0.2545], ["O", "8f", 0.234, 0.04, 0.5144]], "relaxed_in": "r²SCAN", "starting_structure": "a measured one from the Crystallography Open Database"}, "ground_state": {"method": "r²SCAN", "program": "our DFT code", "energy_above_hull_meV_per_atom": 4, "magnetic_order": "none"}, "notes_on_the_results": {"notes": ["Charges from +1 to −1 were calculated, in a supercell of 108 atoms whose images lie 10.5 Å apart. There, at one mean-value k-point, away from Γ, VASP relaxed 14 defect structures with PBEsol, and then, with r²SCAN, the best at each charge that the defect held. A relaxation stops, often at its first step in the second functional, once it is predicted to gain under 4 meV more in the first or 8 meV in the second, and that gain is counted. One that runs out of steps may have up to 50 meV left. The size correction (after Kumagai and Oba) uses a static permittivity of 5.1 to 6.9 by axis. Of three sites it is on the one that is lowest at a charge of +1, by 1.75 and 1.75 eV in PBEsol. Its other charges were started only there, and on another site its levels may differ. Of the eight sites that O has, only three were calculated.", "Aligned by the mean electrostatic potential, HSE06's valence-band top lies 0.82 eV below r²SCAN's, and its conduction-band bottom 0.27 eV above r²SCAN's, whose gap is 4.90 eV with the supercell's settings. Unless it is said below, a deep level stays put while those edges move, so its depth changes by that edge's shift.", "The level (+1/−1) takes more than one electron at once (negative U), and there the charge 0 lies 0.32 eV higher.", "At a charge of +1, it has 1 Si at 1.62 Å, where O had 1 Si at 1.57 Å, and lies 0.5 Å off the site. At a charge of −1, it has 1 Si at 2.21 Å, 3 K at 2.48 to 2.54 Å and 1 O at 2.67 Å, where O had 1 Si at 1.57 Å, 2 K at 2.63 Å and 1 O at 2.73 Å, and lies 1.4 Å off the site.", "These energies put the crystal 4 meV per atom above its competing phases of other formulas, which is within the functional's error, so it is taken as level with them, which narrows the chemical potentials' range or fixes them.", "At a charge of −1 the defect can capture a hole from the valence-band top, which frees 4.67 eV. The atoms then move, by 4.4 amu^½ Å in mass-weighted distance, and give 1.96 eV to phonons, so the emission peaks at 2.72 eV. Of that relaxation, 0.43 eV is the correction for the cell's size, mostly for the ions' polarisation beyond it. The motion and its forces are only those within the cell. By the forces that set off that motion, the phonons' mean energy is 64 meV, and so the Huang–Rhys factor is 31. That makes the band 0.83 eV wide at half its height in the cold, and 0.90 eV at 300 K. The two states' parabolas cross 0.94 eV up, which is the classical barrier to capture without light. Any error in HSE06's gap passes into these energies. This capture is at the level (0/−1), 4.67 eV above the valence-band top and 1.32 eV below the conduction-band bottom. That isn't among the levels above, since the state at a charge of 0 misses being stable by 0.32 eV where it comes nearest. In that state, with one unpaired electron and 62% of the atoms' spin on one Si and one O, it has 1 Si at 1.78 Å and 1 K at 2.65 Å, where O had 1 Si at 1.57 Å and 1 K at 2.64 Å, and lies 1.1 Å off the site. Stiff modes rule the phonons' mean energy, so the Huang–Rhys factor is a lower bound. The hole is taken from its band's edge, though by this method it first traps itself in this crystal, by 1.21 eV, which would lower the zero-phonon line by as much. In our tests in GaN, this method's emission peaks were 0.15 to 0.9 eV too low.", "F₂ and O₂ are taken as no richer than at 1000 K and 1 bar, and all else is at 0 K. With the Fermi level less than 3.34 eV above the valence-band top its energy is below zero, so it would form until it had pushed the Fermi level back.", "Only the nearest neighbours are listed, so longer bonds may be left out. HSE06 often makes so wide a gap too narrow, by a few tenths of an eV or, in the widest, by over 2 eV, so levels may lie further from one edge or both than is given, and one just inside the true gap may be missed. The edges' error also passes into the formation energies of charged states, and of those with a shallow or localised carrier."], "on_the_method": {"known_error": "Twenty donors' levels were 0.15 eV from measured ones on average, but the seven deeper than 0.1 eV were 0.4 off and the worst 1.4; formation energies were 0.5 eV off for Schottky and Frenkel pairs, nearly all in halides, and a like calculation of neutral oxygen vacancies was 0.8 eV off."}}, "run_times": {"this_property": ["Our DFT code, r²SCAN single point (54 atoms, 16 k-points): 23 s on 4 vCPUs (AMD EPYC).", "Our DFT code, HSE06 single point with band energies (54 atoms, 12 k-points, bands at 2 k-points): 6.3 min on 32 vCPUs (Intel Xeon).", "Our DFT code, r²SCAN single point with band energies (54 atoms, 30 k-points, bands at 4 k-points): 27 s on 4 vCPUs (Intel Xeon 6975P-C).", "Our DFT code, r²SCAN DFPT Γ-point phonons, permittivity and Born charges with their ground state (54 atoms, 16 k-points, further k-points of its own for the field's response): 2.1 min on 16 vCPUs (AMD EPYC).", "pydefect, finite-size charge corrections, 13 runs: 2 to 4 s each on 4 vCPUs, summing to 32 s.", "Its runs, timed or not, include those on the perfect crystal, and any on an element, but not those behind its hull of competing phases."]}}